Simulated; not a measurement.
{"formula": "Cu2C4N2H4SI2", "space_group": "P-1", "property": "effective masses", "method": {"name": "r²SCAN+rVV10 without spin–orbit coupling or phonons, as the bare bands' conductivity masses, averaged over each edge's carriers at 300 K", "program": "The DFT code and BoltzTraP2 26.3.1"}, "notes": ["A carrier's mass is the harmonic mean over directions.", "The distance to the next band is the least at one k-point, among the states within 0.1 eV of the edge.", "Spin–orbit coupling on its heavy atoms can change the masses markedly.", "Coordinates of k are in the reciprocal axes of the conventional cell.", "The remaining notes are on the crystal's structure and ground state.", "r²SCAN binds monovalent Cu in halides too weakly against divalent Cu and the metal, by 0.3 to 0.5 eV for each Cu atom in our tests against measurement. So it makes the real CuCl, CuBr and CuI unstable, and halides with less Cu too stable.", "r²SCAN+rVV10 puts Cu's and Ag's filled d levels too high, so such a compound's gap is typically 0.6 to 1.1 eV too narrow, and can close."], "caution": "Some of these results are doubtful; see the notes after them.", "values": {"electron_mass_mₑ": 3.9, "electron_masses_by_direction_mₑ": {"at 22° from [011]": 2.2, "at 11° from [11−1]": 5.6, "at 11° from [101]": 7.8}, "electron_density_of_states_mass_mₑ": 4.0, "effective_density_of_conduction_states_at_300_K_per_cm3": 2e+20, "conduction_bottom_at": "Γ", "distance_to_the_next_conduction_band_eV": 0.39, "hole_mass_mₑ": 3.1, "hole_masses_by_direction_mₑ": {"at 3° from [101]": 1.6, "at 12° from [1−1−1]": 4.1, "at 17° from the normal to the ac plane": 13}, "hole_density_of_states_mass_mₑ": 5.0, "effective_density_of_valence_states_at_300_K_per_cm3": 2.8e+20, "valence_top_at": "near k = (0.08, 0.21, −0.11)", "distance_to_the_next_valence_band_eV": 0.07}, "structure": {"cell": {"a": 7.259, "b": 7.898, "c": 8.647, "alpha": 98.1, "beta": 100.81, "gamma": 109.97}, "sites": [["Cu", "2i", 0.0922, 0.2268, 0.0476], ["Cu", "2i", 0.1578, 0.581, 0.1144], ["C", "2i", 0.295, 1.0006, 0.5833], ["C", "2i", 0.3035, 0.8405, 0.622], ["C", "2i", 0.3913, 0.9838, 0.1731], ["C", "2i", 0.4558, 0.1644, 0.6648], ["N", "2i", 0.3887, 0.8258, 0.2181], ["N", "2i", 0.4605, 0.8527, 0.739], ["H", "2i", 0.1724, 0.9996, 0.4898], ["H", "2i", 0.1936, 0.7029, 0.5642], ["H", "2i", 0.464, 0.2941, 0.6327], ["H", "2i", 0.4677, 0.7347, 0.7701], ["S", "2i", 0.2253, 0.9897, 0.009], ["I", "2i", 0.1955, 0.4199, 0.8371], ["I", "2i", 0.2172, 0.3778, 0.3492]], "relaxed_in": "r²SCAN+rVV10", "starting_structure": "a measured one from the Crystallography Open Database"}, "ground_state": {"method": "r²SCAN+rVV10", "program": "dft", "energy_above_hull_meV_per_atom": 192, "magnetic_order": "none"}, "notes_on_the_results": {"notes": ["The valence band comes within 0.02 eV of its top at Γ too.", "The gap of these bands, 1.06 eV, is well under HSE06's with spin–orbit coupling, 1.88, so their edges may be other states than the real ones, or have other shapes."], "on_the_method": {"known_error": "We have no test on bands as narrow as its electrons' and holes', whose masses depend strongly on the functional, and whose real carriers often hop as small polarons."}}, "run_times": {"this_property": ["r²SCAN+rVV10 single point with band energies, 6 runs (30 atoms, 36 k-points): from 11 s (bands at 1 k-point) to 44 s (bands at 320 k-points) on 16 vCPUs (AMD EPYC), summing to 3.1 min.", "BoltzTraP2, band interpolation and Boltzmann transport (30 atoms, 8 bands, 596 irreducible k-points): 7 s on 4 vCPUs (AMD EPYC).", "Together these used 50 vCPU-minutes."]}}